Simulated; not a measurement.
{"formula": "PbTiO3", "space_group": "R-3", "property": "phonon spectrum", "method": {"name": "harmonic phonons by finite displacements in r²SCAN+rVV10", "program": "The DFT code for the forces and phonopy 4.13 for the interpolation, with our own scripts for the force constants and sums", "known_error": "In our tests of r²SCAN on insulators without moments, the highest optical frequency at Γ, without any longitudinal shift, was typically 1.3% from the measured one (91 crystals) and the entropy at 298 K 1.2% (62), with nine in ten within about 6 and 4%, but one soft polar mode was 30% too low."}, "notes": ["The force constants are from frozen waves at 4 distinct wavevectors, on a superlattice that is at least 10 Å across.", "The LO–TO splitting is from Born charges and ε∞ found by perturbation theory with r²SCAN.", "The optical frequencies at Γ are without the shift of the longitudinal modes.", "The sums over the modes are given whether or not the crystal survives to each temperature, and leave out anharmonicity and thermal expansion.", "An instability between the calculated wavevectors could be missed, as could a weak one to a uniform strain.", "The Debye temperature is that of a Debye spectrum with the same mean frequency, and can lie far from the usual one, which rests on the sound waves.", "The dispersion's lines are in the reciprocal axes of the conventional cell, and run from Γ up to the wave that doubles the primitive cell. A point with * is interpolated, which is least sure for the lowest branches, and can make a real mode imaginary. At ζ = 0 the longitudinal modes have their shift for that direction.", "Wavevectors q are in the reciprocal axes of the conventional cell.", "The vibrations are calculated without spin–orbit coupling, which can shift them with such heavy atoms.", "The remaining notes are on the crystal's structure and ground state.", "The gap in r²SCAN+rVV10 is typically 20 to 30% too narrow, by our tests."], "caution": "Some of these results are doubtful; see the notes after them.", "values": {"has_imaginary_modes": false, "highest_frequency_cm-1": 724, "optical_frequencies_at_gamma_cm-1": [67, 88, 88, 118, 141, 161, 161, 191, 191, 266, 266, 313, 344, 382, 382, 383, 383, 454, 459, 459, 471, 471, 566, 566, 568, 657, 696], "highest_longitudinal_frequency_at_gamma_cm-1": 724, "frequencies_at_zone_boundary_cm-1": {"q = (0, 0, 3/2)": [31, 33, 33, 67, 79, 79, 119, 153, 163, 163, 189, 189, 267, 267, 324, 342, 382, 382, 384, 384, 454, 459, 459, 472, 472, 566, 566, 656, 697, 724], "q = (1/2, 0, 1/2)": [41, 62, 76, 89, 93, 93, 97, 139, 152, 215, 216, 242, 260, 275, 290, 310, 366, 385, 410, 433, 437, 477, 479, 483, 504, 513, 614, 636, 686, 695], "q = (0, 1/2, 1)": [48, 70, 76, 81, 91, 93, 99, 140, 152, 213, 213, 242, 265, 273, 290, 312, 368, 393, 408, 434, 435, 477, 477, 488, 507, 521, 590, 630, 684, 695]}, "dispersion_cm-1": {"(ζ, 0, 0)": {"ζ = 0": [0, 0, 0, 67, 88, 88, 118, 141, 161, 168, 191, 191, 266, 313, 322, 344, 382, 383, 383, 455, 459, 459, 466, 471, 566, 566, 568, 657, 681, 696], "ζ = 3/4*": [23, 48, 76, 83, 89, 101, 104, 130, 179, 190, 193, 206, 248, 299, 323, 326, 372, 378, 399, 443, 445, 468, 470, 482, 513, 540, 571, 662, 674, 695], "ζ = 3/2": [48, 70, 76, 81, 91, 93, 99, 140, 152, 213, 213, 242, 265, 273, 290, 312, 368, 393, 408, 434, 435, 477, 477, 488, 507, 521, 590, 630, 684, 695]}, "(ζ, ζ, 0)": {"ζ = 0": [0, 0, 0, 67, 88, 88, 118, 141, 161, 168, 191, 191, 266, 313, 322, 344, 382, 383, 383, 455, 459, 459, 466, 471, 566, 566, 568, 657, 681, 696], "ζ = 1/3*": [56, 63, 68, 75, 95, 102, 118, 136, 138, 186, 257, 257, 289, 290, 299, 301, 335, 357, 414, 434, 437, 449, 473, 477, 530, 540, 583, 634, 691, 692], "ζ = 1/2": [48, 70, 76, 81, 91, 93, 99, 140, 152, 213, 213, 242, 265, 273, 290, 312, 368, 393, 408, 434, 435, 477, 477, 488, 507, 521, 590, 630, 684, 695]}, "(0, 0, ζ)": {"ζ = 0": [0, 0, 0, 67, 88, 88, 118, 160, 161, 161, 191, 191, 266, 266, 313, 351, 382, 382, 383, 383, 455, 459, 459, 471, 471, 566, 566, 656, 696, 724], "ζ = 3/4*": [16, 22, 22, 68, 84, 84, 119, 156, 162, 162, 190, 190, 267, 267, 318, 347, 382, 382, 383, 383, 454, 459, 459, 472, 472, 566, 566, 656, 696, 724], "ζ = 3/2": [31, 33, 33, 67, 79, 79, 119, 153, 163, 163, 189, 189, 267, 267, 324, 342, 382, 382, 384, 384, 454, 459, 459, 472, 472, 566, 566, 656, 697, 724]}}, "density_of_states": {"bin_width_cm-1": 40, "percent_of_modes": [2, 9, 12, 4, 7, 4, 6, 6, 5, 6, 5, 11, 5, 3, 3, 2, 3, 5, 0]}, "mean_frequency_cm-1": 325, "mean_frequency_by_element_cm-1": {"Pb": 92, "Ti": 291, "O": 414}, "debye_temperature_of_the_mean_frequency_K": 623, "widest_gap_cm-1": 0, "zero_point_energy_meV_per_atom": 60.4, "vibrational_free_energy_meV_per_atom": {"50 K": 60, "100 K": 57, "200 K": 45, "298 K": 25, "600 K": -74, "1000 K": -261}, "vibrational_entropy_J_per_K_mol_atoms": {"50 K": 2.9, "100 K": 7.5, "200 K": 16.1, "298 K": 23.3, "600 K": 38.6, "1000 K": 50.8}, "isochoric_heat_capacity_J_per_K_mol_atoms": {"50 K": 4.6, "100 K": 9.1, "200 K": 16.0, "298 K": 19.7, "600 K": 23.3, "1000 K": 24.3}, "isochoric_specific_heat_at_298_K_J_per_g_K": 0.325, "mean_on_site_force_constant_N_per_m": {"Pb": 151, "Ti": 310, "O": 189}, "rms_displacement_along_one_axis_at_298_K_Å": {"Pb": 0.103, "Ti": 0.103, "O": 0.109}, "rms_displacement_along_one_axis_at_0_K_Å": {"Pb": 0.034, "Ti": 0.044, "O": 0.059}, "rms_displacement_by_axis_at_298_K_Å": {"Pb": {"c": 0.113, "perpendicular to c": 0.097}, "Ti": {"c": 0.143, "perpendicular to c": 0.076}, "O": {"c": 0.139, "perpendicular to c": 0.09}}}, "measured": ["Measured on TiPbO3 (P4mm): Debye temperature 337 K (polycrystal, calorimetric, specific heat).", "Measured on PbTiO3 (P4mm): heat capacity 104.4 J/(mol K), or 20.88 J/(K·mol of atoms) (298 K).", "Measured on TiPbO3 (P4mm): heat capacity 106 J/(mol K) (single crystal, 298 K, DSC over 298-1273 K).", "Measured on PbTiO3 (P4mm): heat capacity 104.4 J/(mol K) (298 K).", "Measured on PbTiO3 (tetragonal perovskite, P4mm): highest zone-centre phonon 626.8 cm⁻¹ (ceramic, 300 K, unpolarised Raman).", "Measured on PbTiO3 (tetragonal, P4mm): highest zone-centre phonon 794 cm⁻¹ (single crystal, A1(LO3) mode, Raman).", "Measured on PbTiO3 (P4mm): standard entropy 112 J/(mol K) (298 K)."], "structure": {"cell": {"a": 5.166, "c": 19.748}, "sites": [["Pb", "6c", 0, 0, 0.1128], ["Ti", "6c", 0, 0, 0.3344], ["O", "18f", 0.0005, 0.3713, 0.9456]], "relaxed_in": "r²SCAN+rVV10", "starting_structure": "a calculated one from the Open Quantum Materials Database"}, "ground_state": {"method": "r²SCAN+rVV10", "program": "dft", "energy_above_hull_meV_per_atom": 47, "magnetic_order": "none"}, "notes_on_the_results": {"notes": ["The zone's boundary is listed only where a wave doubles the cell. The softest mode there has 68% of its kinetic energy on Pb, 17% on O and 16% on Ti, and moves the atoms mostly along c.", "The spectrum has no gap wider than 6 cm⁻¹.", "The displacements are rough, since they rest on long waves that slide layers, chains or molecules past one another.", "The remaining notes are on the crystal's structure and ground state.", "The crystal's relaxation moved far from the starting structure.", "The crystal lies 47 meV per atom above another structure of this formula, a measured one (COD 2107521) in space group P4mm."]}, "run_times": {"this_property": ["r²SCAN+rVV10 single point (10 atoms, 200 k-points): 7 s on 4 vCPUs (Intel Xeon).", "r²SCAN+rVV10 single point, 47 runs: from 4 s (10 atoms, 200 k-points) to 35 s (20 atoms, 100 k-points) on 16 vCPUs, summing to 13 min.", "r²SCAN DFPT permittivity and Born charges with their ground state (10 atoms, 108 k-points, further k-points of its own for the field's response): 9 s on 16 vCPUs (Intel Xeon).", "phonopy, phonon spectrum and thermal properties from given force constants (10 atoms): 4 s on 4 vCPUs (Intel Xeon).", "phonopy, phonon density of states from given force constants (10 atoms): 2 s on 4 vCPUs (Intel Xeon).", "phonopy, phonon dispersion from given force constants (10 atoms): 2 s on 4 vCPUs (Intel Xeon).", "Together these used 3.5 vCPU-hours."]}}